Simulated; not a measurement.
{"formula": "Mg3Au2Zn4", "space_group": "C2/m", "property": "optical response and colour of a metal", "method": {"name": "r²SCAN", "program": "dft", "known_error": "In our tests on 21 metals, its reflectance near 633 nm missed the measured one by 4 percentage points in the median, but by 19 to 28 in copper, TiN and AuAl₂, and in an earlier test by 38 in VN."}, "notes": ["The spectrum is that of independent particles, without local fields or spin–orbit coupling. The free electrons' damping isn't calculated, but taken as 0.1 eV. The transitions between bands are smeared by 0.1 eV, and their lifetimes, which would smooth peaks and dips, are left out.", "A reflectance is a flat surface's at normal incidence, and the colour is that of its mirror reflection in daylight. They and ε are means over polarisations. The film is free-standing and has that mean ε, and the sunlight is AM1.5G. The sphere is far smaller than the wavelength, and a value for a range is a mean over photon energy.", "r²SCAN puts the filled d bands of Au too high, so any transitions from them begin too low, in a true metal by some tenths of an eV.", "The lowest plasmon is taken as the first energy at which ε₁ rises through zero with an ε₂ under 2, or under 5 if that zero is sharp. The strongest peak of energy loss can lie far higher. Over 8 eV ε₁ often grazes zero, so the plasmon can be many eV wide, and another zero could have counted. Its energy hasn't been tested against measurement."], "structure": {"cell": {"a": 12.833, "b": 4.264, "c": 6.148, "beta": 109.34}, "sites": [["Mg", "2a", 0, 0, 0], ["Mg", "4i", 0.1417, 0, 0.511], ["Au", "4i", 0.3565, 0, 0.8209], ["Zn", "4i", 0.2539, 0, 0.1405], ["Zn", "4i", 0.465, 0, 0.2888]], "relaxed_in": "r²SCAN", "starting_structure": "a calculated one from the Alexandria database"}, "values": {"unscreened_plasma_energy_of_free_electrons_eV": 7.25, "least_unscreened_plasma_energy_over_polarisations_eV": 6.42, "polarisation_of_plasmon_and_onset": "in the direction in which the crystal conducts best", "lowest_plasmon_eV": 10.94, "interband_onset_eV": null, "reflectance_percent": {"450 nm": 70, "550 nm": 72, "633 nm": 74, "650 nm": 75}, "permittivity_at_633_nm": {"ε1": -17, "ε2": 16}, "interband_ε2": {"0.5 eV": 87, "0.75 eV": 40, "1 eV": 35, "1.25 eV": 30, "1.5 eV": 22, "2 eV": 15, "3 eV": 9.4, "5 eV": 2.6}, "plasmonic_quality_−ε1/ε2_at_633_nm": 1.0, "colour_CIELAB": {"L*": 88, "a*": 0, "b*": 2, "C*": 2}, "sunlight_absorbed_by_an_opaque_piece_percent": 21, "daylight_through_a_10_nm_film_percent": 23, "width_of_hyperbolic_range_eV": 0.0, "absorption_of_a_small_sphere_in_water_um2_per_um3": {"400 to 700 nm": 13, "700 to 1350 nm": 2.5}, "mean_interband_ε2_from_800_to_2500_nm": 38}, "ground_state": {"method": "r²SCAN", "program": "dft", "energy_above_hull_meV_per_atom": 67, "magnetic_order": "none"}, "notes_on_the_results": {"notes": ["The free electrons' plasma energy is 7.25 eV (7.6 at 33° from a, 7.6 along b and 6.4 at 52° from c). The plasmon is given for light polarised in the direction in which the crystal conducts best. With the transitions between bands, the lowest plasmon lies at 10.94 eV, where that polarisation's ε₁ rises through zero and ε₂, with the free electrons' part, is 1.1.", "For light polarised in the direction in which the crystal conducts best, the ε₂ of the transitions between bands is already over 1 at 0.3 eV, the lowest energy that is looked at, so no onset is given. A clear window, in which it stays under 1 just above the plasmon, is looked for only where the plasmon lies under 5 eV.", "At 633 nm, depending on the polarisation, the reflectance runs from 69 to 79%, a contrast of 10 points.", "Between 0.5 and 5 eV, a small sphere of it in water absorbs with its most prominent peak at 4.84 eV, where its cross-section for each volume is 208 μm² per μm³ and ε is −3.4 + 2.1i for the polarisation that absorbs most. The sphere's plasmon needs ε₁ near −3.5 and a small ε₂."]}, "run_times": {"this_property": ["r²SCAN single point with independent-particle optics (9 atoms, 360 k-points, 180-point k-mesh for the optics, 108 bands, k·p interpolation between the k-points): 1.9 min on 4 vCPUs (AMD EPYC)."]}}